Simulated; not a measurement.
{"formula": "K4PdP2S8", "space_group": "P-1", "property": "band gap under pressure", "method": {"name": "r²SCAN+rVV10, from cells of slightly less and more volume with the shape and atoms relaxed, at 0 K", "program": "dft", "known_error": "In our tests of r²SCAN on nine mostly stiff crystals without moments, the gap's dE/d ln V was on average 1.0 eV from the measured one and its dE/dP 7 meV per GPa, though a soft crystal's error per GPa can be many times that."}, "notes": ["The remaining notes are on the crystal's structure and ground state.", "The gap in r²SCAN+rVV10 is typically 20 to 30% too narrow, by our tests."], "caution": "Some of these results are doubtful; see the notes after them.", "structure": {"cell": {"a": 6.335, "b": 6.812, "c": 8.939, "alpha": 88.46, "beta": 81.84, "gamma": 84.4}, "sites": [["K", "2i", 0.2486, 0.7848, 0.5289], ["K", "2i", 0.2962, 0.3341, 0.1409], ["Pd", "1a", 0, 0, 0], ["P", "2i", 0.1728, 0.2719, 0.7371], ["S", "2i", 0.1369, 0.8074, 0.1923], ["S", "2i", 0.2177, 0.533, 0.8214], ["S", "2i", 0.2446, 0.2629, 0.5098], ["S", "2i", 0.3289, 0.041, 0.8492]], "relaxed_in": "r²SCAN+rVV10", "starting_structure": "a calculated one from the Materials Project"}, "values": {"gap_slope_with_pressure_meV_per_GPa": -21.1, "gap_slope_with_log_volume_eV": 0.41, "least_direct_gap_slope_with_log_volume_eV": 0.41, "hydrostatic_bulk_modulus_GPa": 19.4}, "ground_state": {"method": "r²SCAN+rVV10", "program": "dft", "energy_above_hull_meV_per_atom": 0, "band_gap_eV": 1.9, "magnetic_order": "none"}, "notes_on_the_results": {"notes": ["With 2% less and more volume (steps of 0.02 in ln V), and the shape and atoms relaxed, the pressure changes by +0.41 and −0.37 GPa, which is a bulk modulus of 19.4 GPa. Each 1% of volume changes a by 0.34%, b by 0.33% and c by 0.30%, and the angles too.", "The r²SCAN+rVV10 gap changes by −8 meV when squeezed and by +9 meV when stretched, so dE/d ln V is 0.41 eV and dE/dP is −21.1 meV per GPa.", "The gap stays direct, so the least direct gap has nearly the same slope.", "A slope of under 1 eV in the volume is within the method's error, so even its sign is unsure."]}, "run_times": {"this_property": ["r²SCAN+rVV10 relaxation in a fixed cell, 11 runs (15 atoms, 108 k-points): from 17 s (2 steps) to 30 s (5 steps) on 16 vCPUs (AMD EPYC), summing to 4.5 min.", "r²SCAN+rVV10 single point with band energies, 3 runs (15 atoms, 24 k-points, bands at 69 k-points): 10 to 12 s each on 16 vCPUs (AMD EPYC), summing to 32 s.", "Together these used 80 vCPU-minutes."]}}